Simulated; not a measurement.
{"formula": "HfZr3Rh4", "space_group": "P4/mmm", "property": "electric field gradients and quadrupole couplings", "method": {"name": "r²SCAN", "program": "dft", "known_error": "In our tests on 74 crystals, 83 quadrupole couplings of various elements lay typically 10% from the measured ones, and within 25% four times in five, though small ones can be far off."}, "notes": ["Spin–orbit coupling is left out, which can move the gradients at and beside Hf. In our tests it moved some heavy elements' by next to nothing, and Bi's in Bi₂Se₃ by over half."], "caution": "Some of these results are doubtful; see the notes after them.", "structure": {"cell": {"a": 3.242, "c": 13.353}, "sites": [["Hf", "1a", 0, 0, 0], ["Zr", "1b", 0, 0, 0.5], ["Zr", "2g", 0, 0, 0.2494], ["Rh", "2h", 0.5, 0.5, 0.1195], ["Rh", "2h", 0.5, 0.5, 0.3735]], "relaxed_in": "r²SCAN", "starting_structure": "a calculated one from the Alexandria database"}, "values": {"sites": null}, "ground_state": {"method": "r²SCAN", "program": "dft", "energy_above_hull_meV_per_atom": 88, "magnetic_order": "none"}, "notes_on_the_results": {"notes": ["The gradients are for atoms at rest. Vzz is the tensor's principal value of largest size, in 10²¹ V/m², and η its asymmetry. C_Q is the size of eQVzz/h, for ¹⁷⁷Hf, which has spin 7/2 and Q = +3370 mb (Stone, IAEA, INDC(NDS)-0833, 2021). A site's number counts its element's sites in the structure's order. None is given as a value, since a gradient at Hf didn't settle.", "The gradient at Hf didn't settle, since its Vzz of about +0.16 changes by 0.32 on a coarser mesh of k-points.", "Vzz at other sites: Zr1 −1.43, Zr2 −0.90, Rh1 −0.46, Rh2 +1.06.", "At another element's site that isn't called unsure, a coarser mesh of k-points may change the gradient by up to a quarter, or by 0.04 × 10²¹ V/m² where it is small."]}, "run_times": {"this_property": ["r²SCAN single point with electric field gradients (8 atoms, 2,704 k-points): 15 s on 16 vCPUs (AMD EPYC).", "r²SCAN single point with electric field gradients (8 atoms, 1,350 k-points): 44 s on 4 vCPUs (Intel Xeon).", "Together these used 6.9 vCPU-minutes."]}}